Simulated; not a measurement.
{"formula": "Er2O2(CN2)", "space_group": "P-3m1", "property": "effective masses", "method": {"name": "r²SCAN without spin–orbit coupling or phonons, as the bare bands' conductivity masses, averaged over each edge's carriers at 300 K", "program": "Our DFT code and BoltzTraP2 26.3.1", "known_error": "We have no test with 4f electrons in the core, and in our tests against HSE06 with spin–orbit coupling, r²SCAN's mean masses were 8% off for the electrons of 12 semiconductors and 13% off for the holes of nine, which were mostly too light."}, "notes": ["A carrier's mass is the harmonic mean over directions.", "The distance to the next band is the least at one k-point, among the states within 0.1 eV of the edge.", "Real 4f levels, which are left out, can lie within the gap, and then take the place of a band edge.", "The remaining notes are on the crystal's structure and ground state.", "Er is calculated as trivalent, with its 4f electrons held in the core, so their moment and levels are left out. Its PAW file is pslibrary's, regenerated with an added f projector that was set by agreement with VASP.", "The gap in r²SCAN is usually too narrow, but the 4f levels that are left out, above all Pr's and Tb's, can really lie inside a wide gap, and make the real one narrower still."], "values": {"electron_mass_mₑ": 0.7, "electron_masses_by_direction_mₑ": {"in the ab plane": 0.58, "along c": 1.2}, "electron_density_of_states_mass_mₑ": 0.71, "effective_density_of_conduction_states_at_300_K_per_cm3": 1.5e+19, "conduction_bottom_at": "Γ", "distance_to_the_next_conduction_band_eV": 1.22, "hole_mass_mₑ": 2.9, "hole_masses_by_direction_mₑ": {"in the ab plane": 2.6, "along c": 3.7}, "hole_density_of_states_mass_mₑ": 8.0, "effective_density_of_valence_states_at_300_K_per_cm3": 5.7e+20, "valence_top_at": "Γ", "distance_to_the_next_valence_band_eV": 0.0}, "structure": {"cell": {"a": 3.656, "c": 8.11}, "sites": [["Er", "2d", "1/3", "2/3", 0.3237], ["C", "1a", 0, 0, 0], ["O", "2d", "1/3", "2/3", 0.6025], ["N", "2c", 0, 0, 0.1512]], "relaxed_in": "r²SCAN", "starting_structure": "a calculated one from the Materials Project"}, "ground_state": {"method": "r²SCAN", "program": "our DFT code", "energy_above_hull_meV_per_atom": 0, "magnetic_order_without_4f_moments": "none"}, "notes_on_the_results": {"notes": ["The remaining notes are on the crystal's structure and ground state.", "An estimate puts this formula's other structure higher. It rests on a stored DFT result in VASP's r²SCAN, shifted by a fit to the scale of our DFT code's r²SCAN. Only the shift depends on a structure that a learned potential relaxed."]}, "run_times": {"this_property": ["Our DFT code, r²SCAN single point with band energies, 6 runs (7 atoms, 144 k-points): from 5 s (bands at 1 k-point) to 15 s (bands at 320 k-points) on 4 vCPUs (AMD EPYC), summing to 61 s.", "BoltzTraP2, band interpolation and Boltzmann transport (7 atoms, 3 bands, 557 irreducible k-points): 10 s on 4 vCPUs (AMD EPYC).", "Together these used 4.7 vCPU-minutes."]}}